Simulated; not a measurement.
{"molecule": "TaH2Cl", "what": "How chlorodihydridotantalum ionises, takes up an electron and breaks into ions, in the gas", "formula": "H2ClTa", "about": "Each species is calculated as one molecule in vacuum, in its lowest form found. Molecules are chosen to fill series, and some have never been made.", "series": ["The ions of MH2Cl, in the gas", "The ions of TaClX2, in the gas", "The ions of TaH2X, in the gas", "The ions of TaHₙCl, in the gas", "The ions of TaH₃₋ₙClₙ, in the gas", "The ions of TaH2Clₙ, in the gas", "Ions by the loss of H from MH2Cl, in the gas", "Ions by the loss of X from TaClX2, in the gas", "Ions by the loss of H from TaH2X, in the gas", "Ions by the loss of H from TaH₃₋ₙClₙ, in the gas", "Ions by the loss of H from TaH2Clₙ, in the gas", "Ions by the loss of Cl from MH2Cl, in the gas", "Ions by the loss of Cl from TaClX2, in the gas", "Ions by the loss of X from TaH2X, in the gas", "Ions by the loss of Cl from TaHₙCl, in the gas", "Ions by the loss of Cl from TaH₃₋ₙClₙ, in the gas", "Ions by the loss of Cl from TaH2Clₙ, in the gas"], "method": {"program": "PySCF 2.15.1, with density fitting. Our own code converges most of its orbitals, by direct minimisation, moves the atoms, and does some of its sums in a faster order.", "structures": "Relaxed in ωB97X-D3(BJ) and def2-TZVP (def2-SVP on C and H past 12 atoms), with core potentials beyond Kr, and with diffuse s and p functions for an anion. Differences of its forces gave the harmonic vibrations. Hirshfeld's charges and spins rest on spherical, spin-restricted Hartree–Fock atoms in their ground configurations, with fractional fillings.", "search": "A neutral's shapes, conformers and spins were searched with the learned potential OrbMol-v2, and then with DFT. Each ion was relaxed in its likely spins, first in def2-SVP, from the neutral's structure, from forms that the potential proposed and, with up to 8 atoms, from stretched and bent ones. It's the lowest form that any start reached, even if its bonds changed. Other isomers weren't searched for, and may lie lower.", "energies": "Differences of single points on those structures, with all electrons and scalar relativity (X2C), in x2c-TZVPPall with diffuse s, p and d functions (on H, x2c-TZVPall with a diffuse s). Each electronic state is the lowest found in ωB97X-D3(BJ), and the other methods start from it. Open shells are unrestricted, and so is a singlet where that was found to lower it. The main method is ωB97M-V, whose VV10 term is added after convergence, and B2GP-PLYP is a double hybrid. Each species has the spin that is lowest in ωB97M-V, unless all three other functionals put another lower. PBE0, and r²SCAN more so, tend to spread a hole or an extra electron too widely, which makes such ions too stable. An anion counts only if it holds its electron, in ωB97M-V and at its own structure, since the energy of one that doesn't depends on the basis.", "CCSD(T)": "On BHandHLYP's determinant of the same state, in x2c-QZVPPall with diffuse s to f functions (on H, x2c-TZVPPall with diffuse s and p). The empty orbitals are cut to the natural ones with fillings over about 10⁻⁴, and MP2 adds the rest. The valence is correlated, with the outer core of groups 1 to 12 and the filled d shell of groups 13 and 14. It isn't extrapolated to a complete basis.", "shared_terms": "Every method's value includes the same spin–orbit shift, from two-component X2C with Boettger's screening, in a split-valence basis, with 30% exact and 70% non-collinear Slater exchange, whose spin part is scaled where a transition metal's spin would otherwise change. In tests that scaling itself lowered a state by up to 0.14 eV (2% of an ionisation energy), and which states had it isn't recorded. The shift can also miss much of a degenerate level's lowering, which matters most in small radicals of heavy metals. Adiabatic values and thresholds are for 0 K, with the same unscaled zero-point energies. Vertical ones have none. An affinity is positive where the anion lies below the neutral.", "neutrals_whose_search_was_refined_in_PBE0-D3(BJ)_in_dft": ["TaH2"]}, "checks_against_measurements": ["On 24 measured vertical ionisation energies of transition metals' compounds (d⁰ and d¹⁰ halides and oxides, metallocenes and two carbonyls), ωB97M-V is off by a mean of 0.22 eV (2.3%), which passes the limit of 5% that was set beforehand, as do its trends. It had no case like this one, so this counts as unchecked.", "On 23 measured adiabatic ionisation energies of transition metals' compounds (small oxides, carbonyls, Cp compounds and three monofluorides), ωB97M-V is off by a mean of 0.22 eV (2.9%), which passes the limit of 5% that was set beforehand, as do its trends. It had no case like this one, so this counts as unchecked.", "On 36 measured adiabatic electron affinities of transition metals' compounds (mostly oxides and carbonyls, with only two halides), ωB97M-V is off by a mean of 0.20 eV (9.8%), which passes the limit of 12% that was set beforehand, as do its trends. It had no case like this one, so this counts as unchecked.", "On 14 measured vertical detachment energies (two thirds of them of metal halides' closed-shell anions), ωB97M-V is off by a mean of 0.13 eV (2.7%), but that is too few to judge. It gave no value for 1 more. Its mean signed error is -2.0%, and its largest is 0.22 eV. Its differences between related molecules are 17% off, and 5 of the 5 that are clearly not zero have the right sign. The other methods' mean errors are PBE0-D3(BJ) 11.1% on 14, r²SCAN-D4 15.0% on 14, B2GP-PLYP-D3(BJ) 5.4% on 14, CCSD(T) 1.2% on 14.", "On 16 measured thresholds of dissociative ionisation (of halomethanes, three hydrides and three carbonyls), ωB97M-V is off by a mean of 0.25 eV (2.1%), which passes the limit of 3% that was set beforehand, as do its trends. It had no case like this one, so this counts as unchecked.", "Vertical affinities and the other thresholds have no check of their own."], "check_of_the_search": "120 of these molecules, of up to 25 atoms, were drawn at random and calculated again from other starts, with twice the search. Of 63 main-group ones, 59 kept their ionisation energies and adiabatic affinity within 0.05 eV (about 0.5% of an ionisation energy), and in 1 a value changed by over 0.2 eV or only one search found the ion. Of 57 with a transition metal, 54 kept their ionisation energies and adiabatic affinity within 0.05 eV (about 0.5% of an ionisation energy), and in none a value changed by over 0.2 eV or only one search found the ion.", "check_in_a_second_code": "Psi4 1.11 repeated ωB97M-V's single points for 56 small molecules drawn at random, from its own first guess and with no search for the electronic state. Of 99 adiabatic ionisation energies and affinities, 88 agree within 0.02 eV (about 0.2% of an ionisation energy, or 1% of an affinity), and 9 differ by over 0.1 eV. In 8 of those Psi4's total energies are the higher, as they would be if it stopped in a higher state. The median difference is 0.3 meV. ", "doubts": ["Some of these results are doubtful; see the notes after them."], "ionisation": {"vertical_ionisation_energy": {"eV": {"ωB97M-V": 8.07, "PBE0-D3(BJ)": 8.09, "r²SCAN-D4": 8.08, "B2GP-PLYP-D3(BJ)": 7.98, "CCSD(T)": 8.02}, "agreement": "They agree on its sign, and span 0.11 eV (1% of ωB97M-V's).", "of_which_eV": {"spin–orbit": -0.02}}, "adiabatic_ionisation_energy": {"eV": {"ωB97M-V": 7.76, "PBE0-D3(BJ)": 7.76, "r²SCAN-D4": 7.74, "B2GP-PLYP-D3(BJ)": 7.7, "CCSD(T)": 7.76}, "agreement": "They agree on its sign, and span 0.06 eV (1% of ωB97M-V's).", "of_which_eV": {"zero-point": 0.05, "spin–orbit": -0.02}}, "the_ion's_relaxation_from_the_neutral's_structure_in_ωB97M-V_eV": -0.37, "the_orbital_that_is_emptied_in_ωB97M-V": {"percent_on": {"Ta 5d": 97}, "rms_radius_Å": 1.3, "without_that_electron_it_is_a": "doublet"}}, "attachment": {"vertical_electron_affinity": {"eV": {"ωB97M-V": 0.86, "PBE0-D3(BJ)": 0.99, "r²SCAN-D4": 0.97, "B2GP-PLYP-D3(BJ)": 0.83, "CCSD(T)": 0.9}, "agreement": "They agree on its sign, and span 0.16 eV (19% of ωB97M-V's).", "of_which_eV": {"spin–orbit": -0.01}}, "adiabatic_electron_affinity": {"eV": {"ωB97M-V": 1.03, "PBE0-D3(BJ)": 1.09, "r²SCAN-D4": 1.09, "B2GP-PLYP-D3(BJ)": 0.95, "CCSD(T)": 1.04}, "agreement": "They agree on its sign, and span 0.14 eV (14% of ωB97M-V's).", "of_which_eV": {"zero-point": 0.05, "spin–orbit": -0.03}}, "anion's_vertical_detachment_energy": {"eV": {"ωB97M-V": 1.28, "PBE0-D3(BJ)": 1.36, "r²SCAN-D4": 1.38, "B2GP-PLYP-D3(BJ)": 1.22, "CCSD(T)": 1.29}, "agreement": "They agree on its sign, and span 0.16 eV (12% of ωB97M-V's).", "of_which_eV": {"spin–orbit": -0.02}}, "the_ion's_relaxation_from_the_neutral's_structure_in_ωB97M-V_eV": -0.13, "the_extra_electron's_orbital_in_the_relaxed_anion_in_ωB97M-V": {"percent_on": {"Ta 5d": 89, "Cl 3p": 6, "beyond the free atoms' filled and partly filled shells": 5}, "rms_radius_Å": 1.5, "without_that_electron_it_is_a": "triplet"}}, "breaking": {"a_threshold_is": "The least energy that an electron has to bring, for two parts at rest in their lowest forms. An ion can appear later than that, since no barrier or rate of breaking is calculated, and attachment happens only at the molecule's resonances, which aren't calculated either. A negative threshold means that the step gives out energy. To break a bond into neutrals or an ion pair, an electron usually has to excite the molecule first, which can take several eV more than the energy given. Only the breaks that are listed were calculated, and another, such as one within a ligand or the loss of H2 or HX, may need less.", "breaks": [{"parts": [{"species": "TaHCl", "name": "chlorohydridotantalum", "spins": {"TaHCl": "quartet", "TaHCl⁺": "triplet", "TaHCl⁻": "triplet"}, "in_ωB97M-V_eV": {"adiabatic ionisation energy": 7.44, "adiabatic electron affinity": 1.48}}, {"species": "H", "name": "hydrogen atom", "spins": {"H": "doublet", "H⁺": "singlet", "H⁻": "singlet"}, "in_ωB97M-V_eV": {"adiabatic ionisation energy": 13.45, "adiabatic electron affinity": 0.76}}], "thresholds": [{"bond dissociation energy at 0 K": "TaH2Cl → TaHCl + H", "eV": {"ωB97M-V": 3.27, "PBE0-D3(BJ)": 3.12, "r²SCAN-D4": 3.2, "B2GP-PLYP-D3(BJ)": 3.19, "CCSD(T)": 3.22}, "agreement": "They agree on its sign, and span 0.15 eV (5% of ωB97M-V's).", "of_which_eV": {"zero-point": -0.18, "spin–orbit": -0.01}}, {"dissociative ionisation": "e⁻ + TaH2Cl → TaHCl⁺ + H + 2 e⁻", "eV": {"ωB97M-V": 10.71, "PBE0-D3(BJ)": 10.6, "r²SCAN-D4": 10.65, "B2GP-PLYP-D3(BJ)": 10.59, "CCSD(T)": 10.7}, "agreement": "They agree on its sign, and span 0.12 eV (1% of ωB97M-V's).", "of_which_eV": {"zero-point": -0.15, "spin–orbit": -0.03}, "dissociation_energy_of_TaH2Cl⁺_into_these_in_ωB97M-V_eV": 2.95}, {"dissociative ionisation": "e⁻ + TaH2Cl → TaHCl + H⁺ + 2 e⁻", "eV": {"ωB97M-V": 16.73, "PBE0-D3(BJ)": 16.76, "r²SCAN-D4": 16.8, "B2GP-PLYP-D3(BJ)": 16.77, "CCSD(T)": 16.82}, "agreement": "They agree on its sign, and span 0.09 eV (1% of ωB97M-V's).", "of_which_eV": {"zero-point": -0.18, "spin–orbit": -0.01}, "dissociation_energy_of_TaH2Cl⁺_into_these_in_ωB97M-V_eV": 8.97}, {"dissociative attachment": "e⁻ + TaH2Cl → TaHCl⁻ + H", "eV": {"ωB97M-V": 1.8, "PBE0-D3(BJ)": 1.95, "r²SCAN-D4": 2.11, "B2GP-PLYP-D3(BJ)": 1.8, "CCSD(T)": 1.76}, "agreement": "They agree on its sign, and span 0.35 eV (19% of ωB97M-V's).", "of_which_eV": {"zero-point": -0.2, "spin–orbit": -0.24}, "dissociation_energy_of_TaH2Cl⁻_into_these_in_ωB97M-V_eV": 2.83}, {"dissociative attachment": "e⁻ + TaH2Cl → TaHCl + H⁻", "eV": {"ωB97M-V": 2.51, "PBE0-D3(BJ)": 2.54, "r²SCAN-D4": 2.52, "B2GP-PLYP-D3(BJ)": 2.68, "CCSD(T)": 2.5}, "agreement": "They agree on its sign, and span 0.18 eV (7% of ωB97M-V's).", "of_which_eV": {"zero-point": -0.18, "spin–orbit": -0.01}, "dissociation_energy_of_TaH2Cl⁻_into_these_in_ωB97M-V_eV": 3.54}, {"ion pair": "e⁻ + TaH2Cl → TaHCl⁺ + H⁻ + e⁻", "eV": {"ωB97M-V": 9.95, "PBE0-D3(BJ)": 10.02, "r²SCAN-D4": 9.97, "B2GP-PLYP-D3(BJ)": 10.08, "CCSD(T)": 9.98}, "agreement": "They agree on its sign, and span 0.13 eV (1% of ωB97M-V's).", "of_which_eV": {"zero-point": -0.15, "spin–orbit": -0.03}}]}, {"parts": [{"species": "TaH2", "name": "tantalum dihydride", "spins": {"TaH2": "quartet", "TaH2⁺": "triplet", "TaH2⁻": "triplet"}, "in_ωB97M-V_eV": {"adiabatic ionisation energy": 7.34, "adiabatic electron affinity": 0.91}}, {"species": "Cl", "name": "chlorine atom", "spins": {"Cl": "doublet", "Cl⁺": "triplet", "Cl⁻": "singlet"}, "in_ωB97M-V_eV": {"adiabatic ionisation energy": 12.99, "adiabatic electron affinity": 3.59}}], "thresholds": [{"bond dissociation energy at 0 K": "TaH2Cl → TaH2 + Cl", "eV": {"ωB97M-V": 5.27, "PBE0-D3(BJ)": 5.19, "r²SCAN-D4": 5.27, "B2GP-PLYP-D3(BJ)": 5.31, "CCSD(T)": 5.25}, "agreement": "They agree on its sign, and span 0.12 eV (2% of ωB97M-V's).", "of_which_eV": {"zero-point": -0.07, "spin–orbit": -0.11}}, {"dissociative ionisation": "e⁻ + TaH2Cl → TaH2⁺ + Cl + 2 e⁻", "eV": {"ωB97M-V": 12.61, "PBE0-D3(BJ)": 12.65, "r²SCAN-D4": 12.75, "B2GP-PLYP-D3(BJ)": 12.6, "CCSD(T)": 12.6}, "agreement": "They agree on its sign, and span 0.15 eV (1% of ωB97M-V's).", "of_which_eV": {"zero-point": -0.04, "spin–orbit": -0.12}, "dissociation_energy_of_TaH2Cl⁺_into_these_in_ωB97M-V_eV": 4.86}, {"dissociative ionisation": "e⁻ + TaH2Cl → TaH2 + Cl⁺ + 2 e⁻", "eV": {"ωB97M-V": 18.26, "PBE0-D3(BJ)": 18.16, "r²SCAN-D4": 18.3, "B2GP-PLYP-D3(BJ)": 18.19, "CCSD(T)": 18.15}, "agreement": "They agree on its sign, and span 0.15 eV (1% of ωB97M-V's).", "of_which_eV": {"zero-point": -0.07, "spin–orbit": -0.09}, "dissociation_energy_of_TaH2Cl⁺_into_these_in_ωB97M-V_eV": 10.5}, {"dissociative attachment": "e⁻ + TaH2Cl → TaH2⁻ + Cl", "eV": {"ωB97M-V": 4.36, "PBE0-D3(BJ)": 4.39, "r²SCAN-D4": 4.5, "B2GP-PLYP-D3(BJ)": 4.49, "CCSD(T)": 4.19}, "agreement": "They agree on its sign, and span 0.31 eV (7% of ωB97M-V's).", "of_which_eV": {"zero-point": -0.11, "spin–orbit": -0.27}, "dissociation_energy_of_TaH2Cl⁻_into_these_in_ωB97M-V_eV": 5.39}, {"dissociative attachment": "e⁻ + TaH2Cl → TaH2 + Cl⁻", "eV": {"ωB97M-V": 1.68, "PBE0-D3(BJ)": 1.67, "r²SCAN-D4": 1.7, "B2GP-PLYP-D3(BJ)": 1.8, "CCSD(T)": 1.73}, "agreement": "They agree on its sign, and span 0.13 eV (8% of ωB97M-V's).", "of_which_eV": {"zero-point": -0.07, "spin–orbit": -0.07}, "dissociation_energy_of_TaH2Cl⁻_into_these_in_ωB97M-V_eV": 2.71}, {"ion pair": "e⁻ + TaH2Cl → TaH2⁺ + Cl⁻ + e⁻", "eV": {"ωB97M-V": 9.03, "PBE0-D3(BJ)": 9.13, "r²SCAN-D4": 9.18, "B2GP-PLYP-D3(BJ)": 9.1, "CCSD(T)": 9.08}, "agreement": "They agree on its sign, and span 0.15 eV (2% of ωB97M-V's).", "of_which_eV": {"zero-point": -0.04, "spin–orbit": -0.08}}]}], "notes": ["In ωB97M-V the lowest dissociative ionisation here is e⁻ + TaH2Cl → TaHCl⁺ + H + 2 e⁻, at 10.71 eV. It's the lowest in the other methods too.", "In ωB97M-V the lowest dissociative attachment here is e⁻ + TaH2Cl → TaH2 + Cl⁻, at 1.68 eV. It's the lowest in the other methods too."]}, "structures": [{"species": "TaH2Cl", "spin": "triplet", "⟨S²⟩_in_ωB97M-V": 2.01, "spins_relaxed": ["singlet", "triplet"], "electronic_energies_of_other_low_spins_over_this_one_eV": {"singlet": {"ωB97M-V": 0.21, "PBE0-D3(BJ)": 0.26, "r²SCAN-D4": 0.16, "B2GP-PLYP-D3(BJ)": 0.22, "note": "This is a mixture of spins (⟨S²⟩ is 0.89 in ωB97M-V), so the pure singlet's gap may differ much. It's probably about twice as large."}}, "starts_relaxed": {"by the learned potential": 34, "by DFT": 10}, "in_ωB97X-D3(BJ)": {"parts": [{"part": "Ta", "count": 1, "Hirshfeld_charge_e": 0.47, "Hirshfeld_spin": 1.93}, {"part": "H", "count": 2, "distances_Å": {"Ta–H": 1.786}, "Hirshfeld_charge_e": -0.16, "Hirshfeld_spin": 0.02}, {"part": "Cl", "count": 1, "distances_Å": {"Ta–Cl": 2.277}, "Hirshfeld_charge_e": -0.15, "Hirshfeld_spin": 0.02}], "angles_degrees": {"Cl–Ta–H": [123], "H–Ta–H": [114]}, "zero_point_energy_eV": 0.332, "harmonic_wavenumbers_cm⁻¹": "258 339 393 679 1826 1858", "atoms_Å": "Ta 0.000 0.000 0.000; H 0.828 -0.975 -1.247; H 0.009 1.755 -0.333; Cl -0.974 -0.915 1.844"}}, {"species": "TaH2Cl⁺", "spin": "doublet", "⟨S²⟩_in_ωB97M-V": 0.75, "spins_relaxed": ["doublet", "quartet"], "starts_relaxed": {"by the learned potential": 40, "by DFT": 10}, "in_ωB97X-D3(BJ)": {"parts": [{"part": "Ta", "count": 1, "Hirshfeld_charge_e": 1.01, "Hirshfeld_spin": 0.98}, {"part": "H", "count": 2, "distances_Å": {"Ta–H": 1.733}, "Hirshfeld_charge_e": -0.06, "Hirshfeld_spin": 0.0}, {"part": "Cl", "count": 1, "distances_Å": {"Ta–Cl": 2.171}, "Hirshfeld_charge_e": 0.1, "Hirshfeld_spin": 0.01}], "angles_degrees": {"Cl–Ta–H": [106, 107], "H–Ta–H": [112]}, "zero_point_energy_eV": 0.382, "harmonic_wavenumbers_cm⁻¹": "406 470 502 738 2019 2025", "atoms_Å": "Ta 0.000 0.000 0.000; H 1.255 -0.921 -0.763; H 0.399 1.683 0.117; Cl -0.162 -0.737 2.036"}}, {"species": "TaH2Cl⁻", "spin": "quartet", "⟨S²⟩_in_ωB97M-V": 3.76, "spins_relaxed": ["doublet", "quartet"], "electronic_energies_of_other_low_spins_over_this_one_eV": {"doublet": {"ωB97M-V": 0.11, "PBE0-D3(BJ)": 0.3, "r²SCAN-D4": 0.21, "B2GP-PLYP-D3(BJ)": 0.11}}, "starts_relaxed": {"by the learned potential": 40, "by DFT": 16}, "in_ωB97X-D3(BJ)": {"parts": [{"part": "Ta", "count": 1, "Hirshfeld_charge_e": -0.15, "Hirshfeld_spin": 2.8}, {"part": "H", "count": 2, "distances_Å": {"Ta–H": 1.842}, "Hirshfeld_charge_e": -0.24, "Hirshfeld_spin": 0.05}, {"part": "Cl", "count": 1, "distances_Å": {"Ta–Cl": 2.402}, "Hirshfeld_charge_e": -0.37, "Hirshfeld_spin": 0.09}], "angles_degrees": {"Cl–Ta–H": [118], "H–Ta–H": [112]}, "zero_point_energy_eV": 0.279, "harmonic_wavenumbers_cm⁻¹": "271 283 306 441 1578 1618", "atoms_Å": "Ta 0.000 0.000 0.000; H 1.193 -0.973 -1.010; H 0.343 1.807 -0.091; Cl -0.654 -0.899 2.129"}}], "notes_on_the_results": {"doubts": ["The doublet of TaH2Cl⁻ lies too close to its quartet to be sure of its spin.", "The doublet of TaHCl lies too close to its quartet to be sure of its spin.", "The methods disagree on the spin of TaHCl⁻: the quintet is lower in PBE0-D3(BJ) and r²SCAN-D4, by up to 0.13 eV. The relaxed TaHCl⁻ is taken as the triplet in every method.", "The doublet of TaH2 lies too close to its quartet to be sure of its spin.", "The methods disagree on the spin of TaH2⁻: the quintet is lower in PBE0-D3(BJ) and r²SCAN-D4, by up to 0.20 eV. The relaxed TaH2⁻ is taken as the triplet in every method.", "In the reference determinant of B2GP-PLYP-D3(BJ), TaH2⁻ is a mixture of spins (⟨S²⟩ is 2.36, against 2.00 for a pure triplet), which makes B2GP-PLYP-D3(BJ) less sure."]}, "run_times": ["search over shapes, conformers and spins, with the learned potential OrbMol-v2, 2 runs (3 to 4 atoms): 11 to 19 s each on 4 vCPUs (AMD EPYC).", "ωB97X-D3(BJ) relaxations of a neutral species, with its vibrations, and its single points in four functionals and with spin–orbit coupling, and its ions at that structure, its Hartree–Fock orbitals and its dipole in small fields, in PySCF, 5 runs (1 to 4 atoms): 6 to 667 s each on 4 vCPUs (AMD EPYC).", "CCSD(T) in a quadruple-zeta basis, in PySCF, 6 runs (3 to 4 atoms): 76 to 318 s each on 8 vCPUs (AMD EPYC).", "search over the ions' shapes, conformers and spins, with the learned potential OrbMol-v2, 3 runs (3 to 4 atoms): 22 to 26 s each on 4 vCPUs (AMD EPYC, Intel Xeon).", "ωB97X-D3(BJ) relaxations of a cation, with its vibrations, and its single points in four functionals and with spin–orbit coupling, in PySCF, 5 runs (1 to 4 atoms): 4 to 252 s each on 4 vCPUs (AMD EPYC).", "ωB97X-D3(BJ) relaxations of an anion, with its vibrations, and its single points in four functionals and with spin–orbit coupling, in PySCF, 5 runs (1 to 4 atoms): 4 to 605 s each on 4 vCPUs (AMD EPYC).", "CCSD(T) in a quadruple-zeta basis, in PySCF, 9 runs (1 to 3 atoms): 4 to 112 s each on 4 vCPUs (AMD EPYC)."]}